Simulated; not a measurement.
{"formula": "AgV(SO4)2", "space_group": "R-3", "property": "electronic permittivity and Born charges", "method": {"name": "HSE06 perturbation theory, with the ions held, on the structure from r²SCAN+U (U = 1 eV on V), in its magnetic order", "program": "dft", "known_error": "In our tests of HSE06 on 15 magnetic insulators, beside four in which it gave no value or didn't finish, the electronic permittivity was typically 6% from the measured one, and no crystal's mean error was much over 10%, except in two compounds of Eu, whose values were 20 and 51% too high."}, "notes": ["The indices and the reflectance, at normal incidence, hold well below the gap and above the vibrations, and the polarisability is by Clausius and Mossotti's relation. A single permittivity is a mean over directions, and the single index and the reflectance follow from the mean electronic permittivity. The principal indices are listed lowest first, and the birefringence is their spread.", "Tensors have x along a and y in the plane of a and b, and a Born tensor is that of the atom at its site's listed position, with a row for each direction of the field. An element's sites are numbered in the structure's order.", "The structure's stability wasn't tested in HSE06.", "The remaining notes are on the crystal's structure and ground state.", "In our tests on oxides, the gap in r²SCAN with a U missed measured ones by 0.5 eV on average, and was about as often too wide as too narrow.", "r²SCAN+U can choose the wrong magnetic order, or give one to a crystal that really has none."], "caution": "The crystal's structure or ground state is in some doubt; see the notes after the results.", "structure": {"cell": {"a": 4.747, "c": 21.765}, "sites": [["Ag", "3a", 0, 0, 0], ["V", "3b", 0, 0, 0.5], ["S", "6c", 0, 0, 0.2451], ["O", "6c", 0, 0, 0.3118], ["O", "18f", 0.0215, 0.305, 0.2216]], "relaxed_in": "r²SCAN+U (U = 1 eV on V)", "starting_structure": "a calculated one from the Alexandria database"}, "values": {"electronic_permittivity": 3.14, "refractive_index": 1.77, "principal_refractive_indices": [1.755, 1.781, 1.781], "birefringence": 0.027, "reflectance_below_the_gap": 0.078, "electronic_polarisability_Å3_per_formula_unit": 14.1, "electronic_permittivity_tensor": [[3.17, 0, 0], [0, 3.17, 0], [0, 0, 3.08]], "born_charges_e": [{"site": "Ag", "mean": 1.5, "tensor": [[1.54, 0.01, 0], [-0.01, 1.54, 0], [0, 0, 1.4]]}, {"site": "V", "mean": 3.94, "tensor": [[4.08, -0.6, 0], [0.6, 4.08, 0], [0, 0, 3.68]]}, {"site": "S", "mean": 4.16, "tensor": [[4.22, 0.67, 0], [-0.67, 4.22, 0], [0, 0, 4.04]]}, {"site": "O1", "mean": -1.51, "tensor": [[-1.19, -0.08, 0], [0.08, -1.19, 0], [0, 0, -2.16]]}, {"site": "O2", "mean": -1.79, "tensor": [[-1.14, 0.16, -0.01], [0.35, -2.75, 0.99], [-0.01, 0.81, -1.47]]}]}, "ground_state": {"method": "r²SCAN+U", "program": "dft", "energy_above_hull_meV_per_atom": 7, "magnetic_order": "ferromagnetic", "kind_of_order_is_decided_in_this_method": false}, "notes_on_the_results": {"notes": ["The remaining notes are on the crystal's structure and ground state.", "The crystal lies 7 meV per atom above another structure of this formula, one from the Materials Project in space group C2/m.", "The magnetic order is undecided, since the lowest states are too close to rank with confidence."]}, "run_times": {"this_property": ["HSE06 single point (12 atoms, 32 k-points, spin-polarised): 82 s on 16 vCPUs (Intel Xeon).", "HSE06 DFPT permittivity and Born charges with their ground state (12 atoms, 32 k-points, further k-points of its own for the field's response, spin-polarised): 5.6 min on 16 vCPUs (Intel Xeon).", "Together these used 1.9 vCPU-hours."]}}